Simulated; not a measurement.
{"formula": "Tl5YF8", "space_group": "I-4", "property": "band gap", "method": {"name": "HSE06, without phonons or spin–orbit coupling, but for the values that name the coupling", "program": "dft", "known_error": "In our tests on ten halides of Tl or Pb, HSE06 without spin–orbit coupling missed the measured gap by 0.3 eV on average, either way."}, "notes": ["The change that spin–orbit coupling makes to the gap is from HSE06 made self-consistent with it.", "In our tests on five halides of Tl or Pb, HSE06's gap with the coupling was 0.4 to 1.0 eV narrower than the measured one.", "Coordinates of k are in the reciprocal axes of the conventional cell."], "values": {"band_gap_eV": 3.97, "gap_type": "direct", "valence_top_at": "Γ", "conduction_bottom_at": "Γ", "least_direct_gap_eV": 3.97, "band_gap_with_spin_orbit_eV": 3.78, "gap_type_with_spin_orbit": "indirect, but nearly direct", "least_direct_gap_with_spin_orbit_eV": 3.8}, "structure": {"cell": {"a": 7.783, "c": 8.491}, "sites": [["Tl", "2a", 0, 0, 0], ["Tl", "8g", 0.1084, 0.2622, 0.6255], ["Y", "2c", 0, 0.5, 0.25], ["F", "8g", 0.0607, 0.3375, 0.0289], ["F", "8g", 0.0783, 0.232, 0.3299]], "relaxed_in": "r²SCAN", "starting_structure": "a calculated one from the Alexandria database"}, "ground_state": {"method": "r²SCAN", "program": "dft", "energy_above_hull_meV_per_atom": 24, "band_gap_eV": 3.49, "band_gap_with_spin_orbit_eV": 3.29, "magnetic_order": "none"}, "notes_on_the_results": {"notes": ["The conduction bands are as low at a point near k = (0, 0, 0.22), to within 0.01 eV."]}, "run_times": {"this_property": ["HSE06 single point with band energies, 2 runs (14 atoms): 16 s (3×3×3 k-mesh, bands at 4 k-points) and 21 s (16 k-points, bands at 2 k-points) on 16 vCPUs (Intel Xeon).", "HSE06+SOC single point with band energies (14 atoms, 16 k-points, bands at 2 k-points): 2.2 min on 16 vCPUs (Intel Xeon).", "Together these used 45 vCPU-minutes."]}}